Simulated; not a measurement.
{"formula": "CuAu2PS4", "space_group": "P1", "property": "refractive index and optical absorption", "method": {"name": "r²SCAN by independent particles, moved to HSE06's gap, without excitons, local fields, phonons or spin–orbit coupling", "program": "dft", "known_error": "In our tests on 54 crystals with direct gaps over 1.2 eV, it missed the refractive index measured below the gap by 3% on average, while Abbe numbers were about a quarter too high, and absorption near the edge was often only half the measured."}, "notes": ["Local fields, which are strong in a molecule or a molecular ion, would lower the index most along its bonds, and can halve the birefringence. If p, d or f levels of Au form a band edge, spin–orbit coupling mixes them, which can brighten a weak or forbidden transition, though not one that parity forbids, and can shrink the spread between polarisations.", "The onsets share the error of HSE06's gap. In our tests on 80 compounds of Cu or Ag, HSE06 missed the measured gap by 0.35 eV on average, and was usually too narrow.", "Coordinates of k are in the reciprocal axes of the conventional cell.", "The remaining notes are on the crystal's structure and ground state.", "r²SCAN puts Cu's and Ag's filled d levels too high, so such a compound's gap is typically 0.6 to 1.1 eV too narrow, and can close.", "With spin–orbit coupling a gap in r²SCAN is usually too narrow, so it needn't be nearer the real one than the gap without."], "caution": "Some of these results are doubtful; see the notes after them.", "structure": {"cell": {"a": 5.914, "b": 5.968, "c": 6.129, "alpha": 118.1, "beta": 116.71, "gamma": 90.58}, "sites": [["Cu", "1a", 0, 0, 0], ["Au", "1a", 0.4802, 0.6387, 0.9466], ["Au", "1a", 0.4966, 0.7229, 0.4809], ["P", "1a", 0.7648, 0.2374, 0.4895], ["S", "1a", 0.0365, 0.5904, 0.6863], ["S", "1a", 0.4127, 0.2654, 0.2027], ["S", "1a", 0.697, 0.1824, 0.7728], ["S", "1a", 0.9074, 0.936, 0.291]], "relaxed_in": "r²SCAN", "starting_structure": "a calculated one from the Alexandria database"}, "values": {"refractive_index_at_long_wavelengths": 2.81, "electronic_permittivity": 7.9, "refractive_index_at_589_nm": 3.13, "refractive_index_at_589_nm_by_polarisation": {"at 7° from c": 3.04, "at 31° from b": 3.13, "at 45° from a": 3.23}, "birefringence_at_long_wavelengths": 0.201, "birefringence_at_589_nm": 0.195, "abbe_number": null, "onset_of_direct_absorption_at_1_per_μm_eV": 2.38, "onset_above_band_gap_eV": 0.61, "onset_of_direct_absorption_at_10_per_μm_eV": 2.79, "direct_absorption_at_589_nm_per_μm": 0, "efficiency_of_an_ideal_solar_cell_0.5_μm_thick_by_direct_absorption_percent": 11.2}, "ground_state": {"method": "r²SCAN", "program": "dft", "energy_above_hull_meV_per_atom": 57, "magnetic_order": "none"}, "notes_on_the_results": {"notes": ["Every transition is moved up by 0.63 eV, which makes the least direct gap 2.21 eV, as in HSE06. The band gap in HSE06 is 1.77 eV, and without phonons nothing is absorbed between the two.", "The transition across r²SCAN's least direct gap, at the zone-boundary point k = (0.5, −0.5, 0), is weak: its Kane energy 2|p|²/m is 0.59 eV, as a mean over polarisations. The first transition at that point whose mean Kane energy is 1 eV or more lies 0.80 eV higher.", "Some polarisation reaches 1 per μm at 2.24 eV, and at 2.60 eV all of them do, a spread of 0.36 eV. The first polarisation lies at 33° from a and the last at 31° from b, 73° apart.", "Up to 9 eV, the mean ε₂, smoothed by 0.1 eV, has a peak of 11 at 4.6 eV.", "The mean index rises by 0.4116 from 656 to 486 nm, for an Abbe number of 5.2, which doesn't count, since the crystal absorbs at or near those wavelengths.", "Sunlight (AM1.5G) offers 20.4 mA/cm² above the band gap of 1.77 eV, of which a film 500 nm thick on a mirror, with no reflection at its front, absorbs 8.4 by direct transitions. With only the radiative loss of a perfect absorber with that gap, a film's efficiency would be 11.2%. With so indirect a gap a real film also absorbs with a phonon's help, as silicon does, and could be far more efficient.", "Spin–orbit coupling, which is left out, narrows the least direct gap by 0.10 eV, and may move the onsets by as much."]}, "run_times": {"this_property": ["HSE06 single point with band energies (8 atoms, 5×5×5 k-mesh, bands at 6 k-points): 32 s on 16 vCPUs (AMD EPYC).", "r²SCAN single point with independent-particle optics (8 atoms, 120 k-points, 60-point k-mesh for the optics, 75 bands, k·p interpolation between the k-points): 41 s on 4 vCPUs (AMD EPYC).", "r²SCAN single point with independent-particle optics (8 atoms, 120 k-points, 1 k-point for the optics, 14 empty bands): 30 s on 4 vCPUs (AMD EPYC).", "Together these used 13 vCPU-minutes."]}}